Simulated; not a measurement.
{"formula": "MnInAlTe4", "space_group": "I-4", "property": "magnetocrystalline anisotropy and orbital moments", "method": {"name": "r²SCAN with spin–orbit coupling, in the projected form, by second variation", "program": "dft", "known_error": "On insulators with first-row d³ or high-spin d⁵ ions in our tests, it missed the measured anisotropy by up to 0.35 meV per magnetic atom. On eight of those in the DFT code, second variation missed by up to 0.13 meV, which was half of that crystal's measured value, and gave the wrong sign for one with a tiny anisotropy. r²SCAN has no unique form for spins that can tilt. On 60 random magnets with small cells, in the DFT code but with older PAW data and coarser k-meshes, the spin–orbit part in its multicollinear form, which we trust less, differed from the projected form's by a median of 21%, and had the other sign for 6. In the projected form, second variation came within 10% of self-consistent runs for 56 of the 58 of those that had both."}, "notes": ["These values belong to the calculated collinear order, which may well not be the real one, and another order would have others.", "In the calculated order, spins are opposed in half of the Mn–Mn pairs at 6.23 Å and in half at 7.43 Å. The real crystal's pattern can be another.", "The anisotropy is for 0 K, and includes the dipolar energy. We haven't tested the orbital moments against measurements.", "The remaining notes are on the crystal's structure and ground state.", "Without a U, the gap in r²SCAN+rVV10 of a compound with moments on an open d shell can be several times too narrow.", "With spin–orbit coupling a gap in r²SCAN+rVV10 is usually too narrow, so it needn't be nearer the real one than the gap without.", "r²SCAN+rVV10 can choose the wrong magnetic order, or give one to a crystal that really has none."], "caution": "Some of these results are doubtful; see the notes after them.", "structure": {"cell": {"a": 6.228, "c": 11.97}, "sites": [["Mn", "2a", 0, 0, 0], ["In", "2b", 0, 0, 0.5], ["Al", "2c", 0, 0.5, 0.25], ["Te", "8g", 0.2363, 0.2533, 0.8603]], "relaxed_in": "r²SCAN+rVV10", "starting_structure": "a calculated one, made by putting other elements into a structure from the Materials Project or the Crystallography Open Database and relaxing it with the learned potential PET-OMat"}, "values": {"anisotropy_constant_MJ_per_m3": 0.0098, "anisotropy_energy_meV_per_magnetic_atom": 0.014, "easy_axis": "[−0.98 1 0.74]", "hard_axis": "[0.98 1 −0.02]", "direction_is_clear_of_the_known_error": false, "orbital_moments_μB": {"spins along [−0.98 1 0.74]": {"Mn": 0.024}, "spins along [1 −0.94 0.70]": {"Mn": 0.024}}}, "ground_state": {"method": "r²SCAN+rVV10", "program": "dft", "energy_above_hull_meV_per_atom": 0, "magnetic_order": "antiferromagnetic"}, "notes_on_the_results": {"notes": ["Spin–orbit coupling is added to the collinear state by second variation. In r²SCAN the spin moments within atomic spheres are Mn ±4.37 μB. Without spin–orbit coupling, and on a rough k-mesh, the gap is about 1.6 eV.", "The easiest direction comes out as [−0.98 1 0.74]. Spins along [1 −0.94 0.70] cost 0.0143 meV per magnetic atom more, and along [0.98 1 −0.02], the hardest, 0.1150. The barrier between the first two is K = 0.0098 MJ/m³, to within about 0.0029 from the k-points and their smearing. K is less than semilocal functionals usually miss by in an insulator, so which direction is easier isn't settled. The order has less symmetry than the crystal, and this is for the domain whose spins are reversed by the shortest step along b and kept by that along a.", "In meV per magnetic atom, the energy along [1 −0.94 0.70] less that along [−0.98 1 0.74] is made of +0.0013 from spin–orbit coupling in second variation and +0.0130 from the dipolar fields between the atoms (without a sample's shape). Half the change in each element's spin–orbit energy is Mn +0.0025, In +0.0031, Al −0.0001, Te −0.0022. That splits what two elements cause together equally between them, and would add up to the first part if second order were exact. Here the shares add up to +0.0034, which is far from it, so they are at best a rough guide to which element causes the anisotropy.", "Orbital moments are means over a site's atoms, projected on orthogonalised (Löwdin) atomic orbitals, in second variation, and positive where parallel to the atom's spin.", "The elements' parts add up to far more than the first part, as second order isn't enough, so second variation may be far off a self-consistent result.", "The dipolar part is summed over the spin density of the run without spin–orbit coupling. It leaves out each atom's field on itself, taking an atom to be all the points that lie nearest to it.", "In its projected form, r²SCAN sees the spin density only along the direction that is being tested, so a tilt of the spins away from that direction has no exchange field.", "The finest k-mesh has 192 points, with a smearing of 0.05 eV. The directions are compared by their free energies at that smearing. The PAW data and the cutoff, of 528 eV, are the defaults of the DFT code."]}, "run_times": {"this_property": ["r²SCAN single point (14 atoms, 24 k-points, spin-polarised): 41 s on 4 vCPUs (Intel Xeon).", "NumPy and SciPy, dipolar sum over the spin density: 14 s on 4 vCPUs (Intel Xeon).", "r²SCAN single point with force-theorem magnetic anisotropy, continued from the converged state, 2 runs (14 atoms, 24 k-points, spin-polarised): 2.4 min and 9.6 min (192-point k-mesh for the non-self-consistent bands) on 4 vCPUs (Intel Xeon).", "Together these used 52 vCPU-minutes."]}}